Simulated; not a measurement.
{"formula": "Sr3MgSi2O8", "space_group": "P-3m1", "property": "dielectric response", "method": {"name": "r²SCAN perturbation theory, at 0 K", "program": "dft", "known_error": "In our tests against measurements, in r²SCAN, electronic permittivities of main-group and closed-shell compounds were typically 4% too high (65 crystals)."}, "notes": ["The indices and the reflectance, at normal incidence, hold well below the gap and above the vibrations, and the polarisability is by Clausius and Mossotti's relation. A single permittivity is a mean over directions, and the single index and the reflectance follow from the mean electronic permittivity. The principal indices are listed lowest first, and the birefringence is their spread.", "Tensors have x along a and y in the plane of a and b, and a Born tensor is that of the atom at its site's listed position, with a row for each direction of the field. An element's sites are numbered in the structure's order.", "The listed frequencies are harmonic, at Γ and transverse, with each degenerate set given once, and a negative one is imaginary. Stability away from Γ wasn't calculated.", "The remaining notes are on the crystal's structure and ground state.", "The gap in r²SCAN is typically 20 to 30% too narrow, by our tests."], "caution": "Some of these results are doubtful; see the notes after them.", "structure": {"cell": {"a": 5.449, "c": 6.925}, "sites": [["Sr", "1a", 0, 0, 0], ["Sr", "2d", "1/3", "2/3", 0.3419], ["Mg", "1b", 0, 0, 0.5], ["Si", "2d", "1/3", "2/3", 0.7775], ["O", "2d", "1/3", "2/3", 0.0075], ["O", "6i", 0.1733, 0.8267, 0.6841]], "relaxed_in": "r²SCAN", "starting_structure": "a calculated one from the Alexandria database"}, "values": {"static_permittivity": null, "electronic_permittivity": 3.07, "ionic_permittivity": null, "refractive_index": 1.75, "principal_refractive_indices": [1.738, 1.738, 1.78], "birefringence": 0.043, "reflectance_below_the_gap": 0.075, "electronic_polarisability_Å3_per_formula_unit": 17.4, "static_permittivity_tensor": null, "electronic_permittivity_tensor": [[3.02, 0, 0], [0, 3.02, 0], [0, 0, 3.17]], "born_charges_e": [{"site": "Sr1", "mean": 2.57, "tensor": [[2.54, 0, 0], [0, 2.54, 0], [0, 0, 2.63]]}, {"site": "Sr2", "mean": 2.52, "tensor": [[2.41, 0, 0], [0, 2.41, 0], [0, 0, 2.75]]}, {"site": "Mg", "mean": 2.23, "tensor": [[2.23, 0, 0], [0, 2.23, 0], [0, 0, 2.21]]}, {"site": "Si", "mean": 2.89, "tensor": [[2.76, 0, 0], [0, 2.76, 0], [0, 0, 3.15]]}, {"site": "O1", "mean": -1.91, "tensor": [[-1.48, 0, 0], [0, -1.48, 0], [0, 0, -2.79]]}, {"site": "O2", "mean": -1.96, "tensor": [[-2.16, 0.24, -0.21], [0.24, -1.89, 0.12], [-0.21, 0.12, -1.84]]}], "infrared_active_frequencies_cm-1": [-44, 136, 137, 165, 220, 333, 370, 376, 505, 517, 882, 889, 1034], "permittivity_that_each_adds": null, "other_optical_frequencies_cm-1": [105, 120, 139, 151, 181, 203, 296, 381, 509, 561, 869, 897, 1036], "highest_polar_longitudinal_frequency_cm-1": 1117}, "ground_state": {"method": "r²SCAN", "program": "dft", "energy_above_hull_meV_per_atom": 6, "magnetic_order": "none"}, "notes_on_the_results": {"notes": ["The static permittivity is too unsure to count as a result. A vibration at Γ is imaginary, at 44i cm⁻¹, so in r²SCAN the crystal would distort, unless zero-point motion or heat holds it. The ions' response holds only at a minimum. Moving the atoms along the vibration at 44i cm⁻¹ would lower the space group to Cm or C2, or further, depending on how its components are combined. From the electrons and the real vibrations alone, the static permittivity would be 10.5 in the plane of a and b and 10.4 along c, with a mean of 10.5. That leaves out a polar vibration that came out imaginary or at zero, so a real crystal's value may be far higher for a field along that vibration's dipole.", "The lowest optical vibration's kinetic energy is 53% Sr and 44% O, and the highest one's 55% O and 45% Si.", "By site, the lowest vibration's kinetic energy is 52% Sr1 and 39% O1.", "The structure's symmetry forbids piezoelectricity.", "The remaining notes are on the crystal's structure and ground state.", "The crystal lies 6 meV per atom above another structure of this formula, one from the Materials Project in space group C2/c."]}, "run_times": {"this_property": ["r²SCAN DFPT Γ-point phonons, permittivity and Born charges with their ground state (14 atoms, 72 k-points, further k-points of its own for the field's response): 36 s on 16 vCPUs (Intel Xeon)."]}}